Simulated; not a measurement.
{"formula": "Fe2BP3O12", "space_group": "P6_3/m", "property": "vacancy", "of": {"defect": "Fe vacancy", "charge": 0}, "method": {"name": "r²SCAN+U (U = 2.5 eV on Fe) supercell, relaxed in a fixed cell", "program": "dft", "known_error": ""}, "notes": ["It is in an antiferromagnetic supercell of 108 atoms that repeats every 11.0 Å.", "With a U, the energy of elemental Fe has a shift that is fitted to measured formation enthalpies.", "In the compound the chemical potential of Fe is at most its element's, and wherever it is lower, the vacancy costs less by as much.", "Only the neutral defect was calculated, though in a crystal with a gap a charged one may cost less.", "The remaining notes are on the crystal's structure and ground state.", "In our tests on oxides, the gap in r²SCAN with a U missed measured ones by 0.5 eV on average, and was about as often too wide as too narrow.", "r²SCAN+U can choose the wrong magnetic order, or give one to a crystal that really has none."], "structure": {"cell": {"a": 8.037, "c": 7.44}, "sites": [["Fe", "4f", "1/3", "2/3", 0.0485], ["B", "2a", 0, 0, 0.25], ["P", "6h", 0.3601, 0.0452, 0.25], ["O", "6h", 0.0577, 0.1903, 0.25], ["O", "6h", 0.1251, 0.5219, 0.25], ["O", "12i", 0.1629, 0.7298, 0.5798]], "relaxed_in": "r²SCAN+U (U = 2.5 eV on Fe)", "starting_structure": "a measured one from the Crystallography Open Database"}, "values": {"formation_energy_with_its_atom_put_in_its_element_eV": 9.84, "element_as": "Fe's fitted energy", "change_of_net_moment_muB": 2.0}, "ground_state": {"method": "r²SCAN+U", "program": "dft", "energy_above_hull_meV_per_atom": 0, "magnetic_order": "antiferromagnetic"}, "notes_on_the_results": {"notes": ["Relaxing moves the nearest atoms: 6 O by 0.03 to 0.18 Å outwards.", "The crystal's gap in r²SCAN+U is 2.99 eV, and the vacancy leaves 3.0 empty states in it, about 0.8 eV above the valence band, and 3.0 empty states in it, about 2.5 eV above the valence band. Further empty levels lie down to about 0.1 eV under the conduction band, and its filled levels lie up to about 0.3 eV above the valence band.", "If Fe's charge in the crystal is +3, as was assumed, its vacancy leaves three holes. A U can hold them on single atoms, so relaxations were started with them on chosen atoms, and with none chosen. In the lowest, no single atom with a U takes up much of them. Of the three starts, one ended in that state. The start on 1 Fe at 3.0 Å, 1 Fe at 4.4 Å and 1 Fe at 4.7 Å ended with them on no single atom with a U, 0.08 eV higher, and with a net moment of 8.0 μB in the cell against the lowest's 2.0. The start on 1 Fe at 4.4 Å and 2 Fe at 4.7 Å ended with them on no single atom with a U, 0.08 eV higher, and with a net moment of 8.0 μB in the cell against the lowest's 2.0. No start put a lone hole on a single anion. Other placements may be lower.", "A learned potential (PET-OMat) gave DFT its first guess, and found no other low minimum by pushing the atoms around this vacancy. Four further starting structures for DFT had a new bond between two of the vacancy's anions, or one anion moved into the empty site. Those gave no clearly lower form. Also relaxed: the same site from a starting structure with an anion in the empty site, 0.89 eV higher (its largest move is O's 1.03 Å, its shortest new contact is O–O at 1.46 Å and its highest filled level lies about 0.4 eV above the valence band)."]}, "run_times": {"this_property": ["The learned potential PET-OMat, relaxations of a supercell with a vacancy (107 atoms, 1 defect position): 2.5 min on 16 vCPUs (AMD EPYC).", "r²SCAN+U relaxation in a fixed cell, 16 runs (9 k-points, spin-polarised): from 2.6 min (107 atoms, 10 steps) to 14 min (107 atoms, 14 steps) on 16 vCPUs, summing to 2.1 h.", "r²SCAN+U single point, 3 runs (spin-polarised): from 11 s (36 atoms, 3×3×3 k-mesh) to 2.1 min (107 atoms, 3×3×3 k-mesh) on 16 vCPUs, summing to 2.6 min.", "Together these used 34 vCPU-hours.", "Its runs, timed or not, include those on the perfect crystal, but not any shared ones behind its element's energy."]}}